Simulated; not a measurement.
{"formula": "ZnGa14Sn", "space_group": "P4/mmm", "property": "Mössbauer parameters", "of": {"nucleus": "119Sn"}, "method": {"name": "r²SCAN", "program": "dft", "known_error": "In our tests its isomer shifts missed 27 measured ones by 0.12 mm/s on average, and its splittings were typically a quarter off, and too large for tin(II)."}, "notes": ["The parameters are for atoms at rest. Velocities are for the γ ray of 23.87 keV. The splitting has the sign of eQVzz, for the excited level's tabulated quadrupole moment Q of −132 mb (Stone, IAEA, INDC(NDS)-0833, 2021).", "The isomer shift is against CaSnO₃ or SnO₂, from the density at the nucleus by a straight line that is fitted to the measured shifts of 27 sites. How well it ranks similar crystals hasn't been tested.", "Spin–orbit coupling is left out, which can move the gradients at and beside Sn. In our tests it moved some heavy elements' by next to nothing, and Bi's in Bi₂Se₃ by over half.", "The remaining notes are on the crystal's structure and ground state.", "r²SCAN puts grey tin, the reference for Sn, about 0.1 eV per atom too far below white tin, the metal (against the real difference in Mehl et al., arXiv:2010.07168). So a metal's formation energy can be about 0.1 eV too high for each Sn atom, as our fit to measured intermetallics also finds, with a wide scatter. That changes its energy above the hull only where elemental Sn is a competing phase."], "structure": {"cell": {"a": 5.773, "c": 8.82}, "sites": [["Zn", "1a", 0, 0, 0], ["Ga", "1b", 0, 0, 0.5], ["Ga", "1d", 0.5, 0.5, 0.5], ["Ga", "2e", 0, 0.5, 0.5], ["Ga", "2f", 0, 0.5, 0], ["Ga", "8r", 0.2438, 0.2438, 0.2552], ["Sn", "1c", 0.5, 0.5, 0]], "relaxed_in": "r²SCAN", "starting_structure": "a calculated one from the Alexandria database"}, "values": {"sites": {"Sn": {"isomer_shift_mm_per_s": 2.57, "quadrupole_splitting_mm_per_s": -0.46, "Vzz_1e21_V_per_m2": 5.51, "asymmetry": 0, "Vzz_axis": "along c"}}}, "ground_state": {"method": "r²SCAN", "program": "dft", "energy_above_hull_meV_per_atom": 164, "magnetic_order": "none"}, "notes_on_the_results": {"notes": ["At Sn, a coarser mesh of k-points changes the quadrupole splitting by 0.06 mm/s.", "By Löwdin's projections, Sn's valence shell holds 1.39 s and 2.24 p electrons, of which the p orbital along the axis of Vzz holds 0.71 electrons, and the two across it 0.76 each on average. These counts move charge from anions to cations, so they compare only between sites with like neighbours, and to about 0.03 electron. In our tests an imbalance of under 0.2 electron followed the gradient poorly. In a few test crystals an s electron was worth about +3.6 mm/s of shift, and a p electron −0.4."]}, "run_times": {"this_property": ["r²SCAN single point with electric field gradients (16 atoms, 640 k-points): 18 s on 16 vCPUs (Intel Xeon).", "r²SCAN single point with electric field gradients (16 atoms, 294 k-points): 31 s on 4 vCPUs (Intel Xeon).", "r²SCAN single point (16 atoms, 720 k-points): 26 s on 16 vCPUs (Intel Xeon).", "Together these used 14 vCPU-minutes."]}}